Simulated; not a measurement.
{"formula": "Nb2Mn3Ni", "space_group": "P6_3/mmc", "property": "altermagnetism and spin splitting", "method": {"name": "r²SCAN", "program": "dft", "known_error": "Its classing of a given order agreed with a second analysis for all 137 antiferromagnets in our tests, so it is as sure as the calculated order and structure."}, "notes": ["The remaining notes are on the crystal's structure and ground state.", "r²SCAN can give a metal moments that are too large, or that the real one lacks, and can choose the wrong order."], "caution": "The crystal's structure or ground state is in some doubt; see the notes after the results.", "structure": {"cell": {"a": 4.987, "c": 7.927}, "sites": [["Nb", "4f", "1/3", "2/3", 0.0658], ["Mn", "6h", 0.8293, 0.6586, 0.25], ["Ni", "2a", 0, 0, 0]], "relaxed_in": "r²SCAN", "starting_structure": "a calculated one from the Alexandria database"}, "values": {"is_altermagnet": false, "largest_spin_moment_within_a_sphere_μB": 2.99, "best_other_order_less_best_altermagnet_meV_per_magnetic_atom": -40}, "ground_state": {"method": "r²SCAN", "program": "dft", "energy_above_hull_meV_per_atom": 31, "magnetic_order": "antiferromagnetic"}, "notes_on_the_results": {"notes": ["In the calculated order, spins are opposed in 2/3 of the Mn–Mn pairs at 2.43 Å and in none of the Mn–Ni pairs at 2.47 Å. The real crystal's pattern can be another.", "It isn't an altermagnet, since a translation takes one spin's atoms to the other's, which makes the two spins' bands the same at every k-point. Of the orders that were searched, the best altermagnet lies 40 meV per Mn or Ni atom higher. That compares the best order of each sort on the structure and k-points of the search's rougher runs, and so leaves out what each gains by relaxing.", "The remaining notes are on the crystal's structure and ground state.", "In its magnetic order, a distortion strains the crystal by up to 1.3% and shifts atoms by up to 0.08 Å, which is averaged out in the structure that is given."]}}